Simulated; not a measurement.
{"formula": "ZnFeP2O7", "space_group": "P-1", "property": "band gap", "method": {"name": "HSE06, without phonons or spin–orbit coupling", "program": "dft", "known_error": "In our tests on 44 magnetic insulators of 3d metals, HSE06 missed the measured gap, mostly an edge of absorption, by 0.7 eV on average, and was usually too wide."}, "notes": ["Whether the gap is direct is judged in the zone of the magnetic cell, which is twice as large as the crystal's primitive cell and folds its bands.", "Excitations within a partly filled d shell can absorb light far below this gap.", "The remaining notes are on the crystal's structure and ground state.", "r²SCAN+U can choose the wrong magnetic order, or give one to a crystal that really has none."], "structure": {"cell": {"a": 5.554, "b": 6.318, "c": 7.366, "alpha": 82.27, "beta": 86.44, "gamma": 72.38}, "sites": [["Zn", "2i", 0.1776, 0.3455, 0.3446], ["Fe", "2i", 0.2337, 0.8444, 0.8056], ["P", "2i", 0.2795, 0.8024, 0.3898], ["P", "2i", 0.3032, 0.3177, 0.9081], ["O", "2i", 0.1158, 0.6456, 0.4275], ["O", "2i", 0.1239, 0.0431, 0.3315], ["O", "2i", 0.1387, 0.5509, 0.8333], ["O", "2i", 0.1829, 0.1367, 0.8935], ["O", "2i", 0.3958, 0.3124, 0.0997], ["O", "2i", 0.4443, 0.7232, 0.2148], ["O", "2i", 0.4481, 0.7839, 0.5509]], "relaxed_in": "r²SCAN+U (U = 2.5 eV on Fe)", "starting_structure": "a calculated one from the Materials Project"}, "values": {"band_gap_eV": 4.11, "gap_type": "direct", "least_direct_gap_eV": 4.11, "sizes_of_the_largest_moments_within_atomic_spheres_μB": {"Fe": 3.39}}, "ground_state": {"method": "r²SCAN+U", "program": "dft", "energy_above_hull_meV_per_atom": 6, "band_gap_eV": 3.43, "magnetic_order": "antiferromagnetic"}, "run_times": {"this_property": ["HSE06 single point with band energies (44 atoms, 12 k-points, bands at 7 k-points, spin-polarised): 2.9 min on 16 vCPUs (AMD EPYC)."]}}